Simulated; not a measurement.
{"film": "amorphous Ga–Zn oxide (Ga:Zn = 1:2)", "defect": "one H in an oxygen vacancy", "method": "Plane-wave PAW DFT in VASP 6.6.1, with the potentials In_d, Ga_d_GW, Zn, O and H, at 450 eV, in a periodic amorphous cell of about 72 metal atoms, made self-consistent at the one k-point (¼, ¼, ¼). Each run begins with a rough one in PBEsol, which in a charged cell gives a BRMIX warning, as it starts from neutral atoms. Every run is a single point at a structure that r²SCAN relaxed in our DFT code, in a cell that a learned potential had quenched. A defect's structure is a minimum from a search about one site. It needn't be the lowest there, nor its charge the stable one. The cell has one defect for about 100 O, and a uniform background cancels any charge. Its O are matched to the perfect film's by the least movement, which also names any vacant site, and a distance from the defect is from the nearest of that site and its H. r²SCAN and LAK are meta-GGAs, and HSE06 is a screened hybrid. A shift is a core electron's binding energy, as XPS sees it, less its element's mean in the perfect cell. An initial-state shift has no hole, and is that of the depth of r²SCAN's 1s level, for the metals too. A shift with the hole comes from the cost in total energy of taking an electron from one atom's O 1s, In 3d, Ga 2p or Zn 2p shell and out of the cell, while the valence electrons relax, without spin, and the atoms and the other core electrons are held. That cost less the 1s level's depth is set against its mean over eight O, or two atoms of that metal, drawn at random from the perfect cell, and the difference is added to the initial-state shift. A defect's cell is aligned with the perfect one on the levels of the half of the atoms that lie furthest from the defect. The atoms described are any hydroxyl's O, the nearest metal to any H on metal and, where electrons are trapped, the nearby metal or pair of metals whose spheres gain most s electrons in r²SCAN. Beside an H, those must also match the metals that hold the electrons in our DFT code. If that leaves no O or no metal, the most changed one is added, which is that within 4 Å whose 1s level the defect moves most, up or down. In, Ga and Zn count as bonded to O within 2.65, 2.35 and 2.5 Å, and to H within 2.45, 2.2 and 2.25, and H to O within 1.3.", "film's_making": "The film is modelled by 7 cubic, periodic and stoichiometric cells of 156 atoms, with no surface and no hydrogen of their own. A learned potential cooled each from a melt, at 30 K/ps from 1,900 to 700 K, at no pressure. Most compositions were cooled more slowly, but those like this one then tend to crystallise. 1 more of this film's cells was dropped for beginning to crystallise. r²SCAN relaxed the cells to zero pressure, though a cube keeps a shear stress of about 1 GPa, and aged them: it put a vacancy (neutral, and +2) or a proton at each O, or a hydride beside each metal atom, relaxed, undid that and relaxed again, and kept any form that was over 0.04 eV lower with no O–O or metal–metal bond. A wider search can still find lower ones. A sputtered or ALD film isn't made so, and its structure may differ.", "known_errors": "An initial-state shift can have the wrong sign beside a defect: in our first 450 or so defects, r²SCAN's hole added 0.4 to 1.0 eV at a hydroxyl, and took 0.3 to 1.0 eV from a metal with trapped electrons, 0.2 ± 0.1 from a hydride's metal and 0.1 ± 0.2 from an O beside a vacancy. Beside a charged defect that was alone, with no free carriers, the shifts would be roughly 0.2 eV higher for each positive charge and lower for each negative one, which can be 100% of them, and that isn't added. The few drawn atoms leave the zero of the shifts with a hole unsure by about 0.04 eV, or 8% of a shift of 0.5 eV. In five defects' cells, a cutoff of 600 eV or four k-points moved r²SCAN's shifts by at most 0.01 eV, or 2% of their mean size. Between gases, such shifts were within about 5% of those of PySCF with all electrons, though each metal had only two or three gases. No larger cell was tried, and no second code has repeated a film.", "lab_check": "Against hydroxyls' measured O 1s shifts in eight crystalline hydroxides and oxyhydroxides, r²SCAN's were 14% (0.16 eV) off on average, mostly too small, which passes our bar of 25%. LAK's and HSE06's were 12% off. In amorphous InGaZnO₄, ZnGa₂O₄ and ZnAl₂O₄, seven separations of O 1s from a metal's line, less the same in that metal's own oxide, were 92% (0.23 eV) off in r²SCAN, which misses that bar, though the sources themselves scatter by 0.1 to 0.3 eV. The shifts of metal–metal bonds in GaSe and InSe had the right sign and were 33% too small, but are too few for a test. No shift at a vacancy or a hydride was checked.", "series": "XPS shifts: single H atoms in oxygen vacancies in amorphous Ga–Zn oxide (Ga:Zn = 1:2)", "cell": {"name": "cell 3, site 124", "atoms_with_no_defect": "Ga24 Zn48 O84", "side_Å": 12.61, "film's_density_g/cm³": 5.14}, "charge": "+1", "hydrogen_is": "H on metal", "metals_about_the_vacant_site_in_the_perfect_film": "GaZn3", "atoms_within_4_Å_of_the_defect_or_described_below,_by_their_numbers_in_this_cell,_xyz_in_Å": "the vacant site: 0.83 0.39 0.28; H 155: 0.00 0.00 0.00; Ga 17: 0.80 -0.60 -1.28; Zn 34: -1.20 0.22 1.38; O 124: 1.48 2.11 1.22; Zn 43: 2.99 1.44 0.14; Zn 24: 1.15 0.93 2.65; O 111: 2.51 0.19 -1.51; O 74: 1.15 -2.39 -0.79; O 137: -0.18 -0.48 -2.80; O 149: -0.24 -0.48 2.84; O 110: -2.82 -0.49 0.69; O 90: -1.96 1.80 -1.37; O 76: -1.58 2.13 1.87; O 97: 0.69 2.28 -2.36; Ga 2: -3.18 0.53 -0.90; O 130: -1.20 -3.01 1.07; Zn 52: -1.55 3.08 0.10; Zn 59: -2.74 -2.27 -0.32; Ga 23: -0.26 -3.56 -0.44; Ga 11: 1.64 3.88 0.68; O 122: 3.48 -1.95 0.99; Ga 14: 2.19 1.46 -2.93; Ga 13: -1.06 2.04 -2.99; Zn 41: -1.73 -1.62 -2.98; Zn 49: -0.30 -2.56 2.82; O 128: 4.67 0.73 0.67; O 93: 3.20 3.43 -0.28; Ga 21: 2.93 -2.82 -0.49; O 133: 2.57 0.41 3.82; O 114: -3.30 -0.98 -1.92; O 150: -1.55 -3.23 -1.75", "atoms": [{"line": "O 1s of atom 93", "is": "the most changed O within 4 Å", "neighbours_(and_how_many_O_each_metal_has)": "Ga at 1.89 Å (4 O), Zn at 1.99 Å (4 O), Zn at 2.00 Å (4 O), Zn at 2.05 Å (4 O)", "from_the_defect_Å": 3.89, "in_the_perfect_film": "Ga at 1.88 Å (4 O), Zn at 1.96 Å (4 O), Zn at 2.08 Å (4 O), Zn at 2.20 Å (4 O)", "moved_from_there_Å": 0.45, "initial-state_shift_in_r²SCAN_eV": 0.04, "of_which_the_change_from_the_perfect_film_eV": -0.39, "shift_with_the_hole_eV": {"r²SCAN": -0.08, "LAK": -0.11, "HSE06": -0.1}}, {"line": "Ga 2p of atom 17", "is": "the nearest metal to an H on metal", "neighbours": "O at 1.81, 1.89 and 1.90 Å; H at 1.62 Å; nearest metal Ga at 2.98 Å", "from_the_defect_Å": 1.62, "in_the_perfect_film": "O at 1.82, 1.87, 1.89 and 1.89 Å; nearest metal Zn at 2.89 Å", "moved_from_there_Å": 0.14, "initial-state_shift_in_r²SCAN_eV": 0.58, "of_which_the_change_from_the_perfect_film_eV": 0.07, "shift_with_the_hole_eV": {"r²SCAN": 0.35, "LAK": 0.37, "HSE06": 0.38}}], "other_atoms_within_4_Å": {"columns": "the atom (and its neighbours), its distance from the defect in Å, its initial-state shift in r²SCAN, and the change in that from the perfect film, in eV", "rows": ["Zn 34 (3 O and 1 H, was 4 O) 1.84 0.69 0.39", "O 124 (GaZn2, was Ga2Zn2) 2.06 -0.12 -0.01", "Zn 43 (4 O) 2.40 0.21 -0.50", "Zn 24 (4 O) 2.45 0.09 -0.33", "O 111 (Ga2Zn2) 2.47 0.79 0.04", "O 74 (Ga3) 2.77 0.78 -0.09", "O 137 (GaZn2) 2.85 -0.17 -0.27", "O 149 (Zn4) 2.90 0.01 0.24", "O 110 (GaZn3) 2.94 0.44 -0.02", "O 90 (Ga2Zn) 2.99 0.42 -0.10", "O 76 (GaZn3) 3.24 0.53 0.30", "O 97 (Ga2Zn) 3.25 -0.20 -0.12", "Ga 2 (4 O) 3.34 0.20 -0.10", "O 130 (GaZn3) 3.41 0.17 -0.13", "Zn 52 (4 O) 3.45 0.27 -0.03", "Zn 59 (5 O) 3.58 0.20 -0.11", "Ga 23 (4 O) 3.60 0.36 -0.15", "Ga 11 (4 O) 3.60 0.28 0.04", "O 122 (Ga2Zn) 3.61 0.13 0.03", "Ga 14 (4 O) 3.65 -0.15 -0.14", "Ga 13 (4 O) 3.78 -0.01 -0.05", "Zn 41 (4 O) 3.81 -0.14 -0.10", "Zn 49 (5 O) 3.82 0.03 0.11", "O 128 (GaZn2) 3.88 -0.16 -0.12", "Ga 21 (4 O) 3.92 0.23 -0.07", "O 133 (Zn4) 3.94 -0.45 -0.30", "O 114 (GaZn3) 3.94 0.30 -0.06", "O 150 (GaZn3) 3.99 0.29 -0.04"]}, "initial-state_shifts_in_r²SCAN_of_the_cell's_83_O": {"mean_change_from_the_perfect_film_of_the_16_within_4_Å_eV": -0.06, "greatest_eV": {"here": 0.89, "at_the_same_sites_in_the_perfect_film": 0.91}, "number_over_+0.8_eV": {"here": 1, "at_the_same_sites_in_the_perfect_film": 3}}, "rough_addition_to_the_shifts_beside_the_defect_if_it_were_alone,_with_no_background_or_free_carriers,_as_a_point_charge_in_the_film's_calculated_static_permittivity_eV": 0.25, "mean_seconds_for_one_hole_on_16_vCPUs,_with_the_last_two_starting_from_r²SCAN's_orbitals": {"the start in PBEsol": 227, "r²SCAN": 277, "LAK": 266, "HSE06": 1776}, "run_times": ["r²SCAN ground state, with core levels and field gradients, in VASP, 2 runs (156 atoms): 485 to 603 s each on 16 vCPUs (AMD EPYC).", "single points with a core hole in r²SCAN, then LAK, then HSE06, in VASP, 2 runs (156 atoms): 2,089 to 3,004 s each on 16 vCPUs (AMD EPYC, Intel Xeon).", "LAK ground state, with core levels and field gradients, in VASP (156 atoms): 578 s on 16 vCPUs (Intel Xeon).", "HSE06 ground state, with core levels and field gradients, in VASP (156 atoms): 2,492 s on 16 vCPUs (AMD EPYC)."]}